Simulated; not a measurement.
{"formula": "CaLa2Cu2", "space_group": "P4/mbm", "property": "optical response and colour of a metal", "method": {"name": "r²SCAN", "program": "dft", "known_error": "In our tests on 21 metals, its reflectance near 633 nm missed the measured one by 4 percentage points in the median, but by 19 to 28 in copper, TiN and AuAl₂, and in an earlier test by 38 in VN."}, "notes": ["The spectrum is that of independent particles, without local fields or spin–orbit coupling. The free electrons' damping isn't calculated, but taken as 0.1 eV. The transitions between bands are smeared by 0.1 eV, and their lifetimes, which would smooth peaks and dips, are left out.", "A reflectance is a flat surface's at normal incidence, and the colour is that of its mirror reflection in daylight. They and ε are means over polarisations. The film is free-standing and has that mean ε, and the sunlight is AM1.5G. The sphere is far smaller than the wavelength, and a value for a range is a mean over photon energy.", "r²SCAN puts the filled d bands of Cu too high, so any transitions from them begin too low, in a true metal by some tenths of an eV. r²SCAN misplaces the f levels of La, so the transitions from or to them are unreliable.", "The lowest plasmon is taken as the first energy at which ε₁ rises through zero with an ε₂ under 2, or under 5 if that zero is sharp. The strongest peak of energy loss can lie far higher. Over 8 eV ε₁ often grazes zero, so the plasmon can be many eV wide, and another zero could have counted. Its energy hasn't been tested against measurement."], "values": {"unscreened_plasma_energy_of_free_electrons_eV": 2.94, "least_unscreened_plasma_energy_over_polarisations_eV": 2.83, "polarisation_of_plasmon_and_onset": "along c", "lowest_plasmon_eV": 10.78, "interband_onset_eV": null, "reflectance_percent": {"450 nm": 47, "550 nm": 57, "633 nm": 61, "650 nm": 63}, "permittivity_at_633_nm": {"ε1": -8.2, "ε2": 11}, "interband_ε2": {"0.5 eV": 80, "0.75 eV": 50, "1 eV": 36, "1.25 eV": 26, "1.5 eV": 22, "2 eV": 11, "3 eV": 6.6, "5 eV": 5.4}, "plasmonic_quality_−ε1/ε2_at_633_nm": 0.72, "colour_CIELAB": {"L*": 80, "a*": -1, "b*": 10, "C*": 10}, "sunlight_absorbed_by_an_opaque_piece_percent": 38, "daylight_through_a_10_nm_film_percent": 40, "width_of_hyperbolic_range_eV": 0.0, "absorption_of_a_small_sphere_in_water_um2_per_um3": {"400 to 700 nm": 30, "700 to 1350 nm": 5.5}, "mean_interband_ε2_from_800_to_2500_nm": 40}, "structure": {"cell": {"a": 8.308, "c": 3.943}, "sites": [["Ca", "2a", 0, 0, 0], ["La", "4h", 0.1574, 0.6574, 0.5], ["Cu", "4g", 0.3809, 0.8809, 0]], "relaxed_in": "r²SCAN", "starting_structure": "a calculated one from the Alexandria database"}, "ground_state": {"method": "r²SCAN", "program": "dft", "energy_above_hull_meV_per_atom": 49, "magnetic_order": "none"}, "notes_on_the_results": {"notes": ["The free electrons' plasma energy is 2.94 eV (2.8 across c and 3.2 along c). The plasmon is given for light polarised along c, where the crystal conducts best. With the transitions between bands, the lowest plasmon lies at 10.78 eV, where that polarisation's ε₁ rises through zero and ε₂, with the free electrons' part, is 0.57.", "Up to 8 eV, the mean ε₂ of the transitions between bands has a local peak of 3.7 at 6.5 eV. For light polarised along c, the ε₂ of the transitions between bands is already over 1 at 0.3 eV, the lowest energy that is looked at, so no onset is given. A clear window, in which it stays under 1 just above the plasmon, is looked for only where the plasmon lies under 5 eV.", "At 633 nm, by axis, ε is −4.8 + 9.5i across c and −15 + 15i along c. Depending on the polarisation, it reflects 55% across c and 73% along c, a contrast of 18 points.", "The absorption of a small sphere of it in water has no strong, clear peak between 0.5 and 5 eV, but rises to 93 μm² per μm³ by 5 eV. The sphere's plasmon needs ε₁ near −3.5 and a small ε₂.", "From 6.24 eV to 6.36 eV, ε₁ is negative for one polarisation and positive for another. But to count as hyperbolic it has to be larger in size than ε₂ in both, and no such range is 0.05 eV wide. Within that stretch it comes nearest at 6.28 eV, where ε is 0.11 + 3.2i across c and −1.6 + 3.1i along c."]}, "run_times": {"this_property": ["r²SCAN single point with independent-particle optics (10 atoms, 216 k-points, 205 bands, k·p interpolation between the k-points): 2.3 min on 4 vCPUs (AMD EPYC)."]}}